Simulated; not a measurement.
{"formula": "Sr6GeN2", "space_group": "C2/m", "property": "relaxed structure and formation energy", "method": {"name": "r²SCAN+rVV10", "program": "dft"}, "notes": ["A learned potential took the relaxation's first steps, and DFT finished it. No distortion of lower symmetry was looked for, except any that an order of spins or orbitals brings, so the crystal may be unstable against one.", "A label such as Sr1 counts that element's sites, in the structure's order.", "Our list of phases has no other structure of this formula, so none was compared.", "Its gap is called direct or indirect in the zone of the magnetic cell, which is twice as large as the crystal's primitive cell and folds its bands.", "r²SCAN+rVV10 can choose the wrong magnetic order, or give one to a crystal that really has none."], "structure": {"cell": {"a": 13.427, "b": 5.295, "c": 9.401, "beta": 123.09}, "sites": [["Sr", "4i", 0.0252, 0, 0.6875], ["Sr", "4i", 0.2861, 0, 0.4162], ["Sr", "4i", 0.3391, 0, 0.8957], ["Ge", "2a", 0, 0, 0], ["N", "4i", 0.1778, 0, 0.5818]], "relaxed_in": "r²SCAN+rVV10", "before_relaxation": {"source": "a calculated one from the Alexandria database", "space_group": "C2/m", "cell": {"a": 13.497, "b": 5.345, "c": 9.454, "beta": 122.09}, "sites": [["Sr", "4i", 0.0237, 0, 0.6863], ["Sr", "4i", 0.2897, 0, 0.4195], ["Sr", "4i", 0.3391, 0, 0.8928], ["Ge", "2a", 0, 0, 0], ["N", "4i", 0.1775, 0, 0.5833]]}}, "values": {"formation_energy_eV_per_atom": -0.619, "energy_above_hull_meV_per_atom": 85, "cohesive_energy_eV_per_atom": 3.43, "band_gap_eV": 0.13, "gap_is_direct": false, "least_direct_gap_eV": 0.5, "density_g_per_cm3": 3.72, "volume_Å3_per_atom": 31.11, "magnetic_order": "antiferromagnetic", "kind_of_order_is_decided_in_this_method": true, "net_moment_μB_per_formula_unit": 0.0, "dimensions_of_bonding": 3, "is_polar": false, "nearest_neighbours_Å": {"Sr–N": 2.51, "Sr–Ge": 3.14}, "neighbours": {"Sr1": "2 N at 2.51 and 2.72 Å (105° apart) and 1 Ge at 3.14 Å", "Sr2": "3 N (1 at 2.65 and 2 at 2.69 Å), 4 Sr (2 at 3.48 and 2 at 3.61 Å) and 1 Ge at 3.69 Å", "Sr3": "1 N at 2.53 Å and 2 Ge at 3.21 Å", "Ge": "8 Sr (2 at 3.14, 4 at 3.21 and 2 at 3.69 Å)", "N": "6 Sr at 2.51 to 2.72 Å [NSr₆ octahedron, angles 75 to 107°]"}, "shortest_distances_of_other_pairs_Å": {"Sr–Sr": 3.21}, "lowest_mixture_of_other_formulas": [{"formula": "Sr2N", "space_group": "R-3m", "share_of_atoms": 0.667, "formation_energy_eV_per_atom": -0.724, "structure_is_from": "the Materials Project"}, {"formula": "Sr2Ge", "space_group": "Pnma", "share_of_atoms": 0.333, "formation_energy_eV_per_atom": -0.665, "structure_is_from": "the Materials Project"}], "energy_above_that_mixture_meV_per_atom": 85}, "notes_on_the_results": {"notes": ["The hull is built from a list of measured and predicted phases of these elements, in the same method. Most of those were relaxed by a learned potential and then loosely by DFT, which in a few left the potential's cell as it was. Unlike the crystal, the competing phases and elements weren't searched for opposed orders of spins that no one atom holds, which could lower some of them.", "Through its 2 N, Sr1 shares an edge with 1 Sr, and corners with 8 Sr (Sr–N–Sr 85 to 168°). Through its 3 N, Sr2 shares edges with 2 Sr, and corners with 11 Sr (Sr–N–Sr 87 to 168°). Through its 1 N, Sr3 shares corners with 5 Sr (Sr–N–Sr 85 to 160°). That count leaves out Ge.", "The formation energy is relative to fcc Sr (ferromagnetic in r²SCAN+rVV10, unlike the real metal; the moments lower that metal by about 8 meV per Sr atom), diamond Ge and N₂ molecules.", "Each spin is spread over several atoms or lies between them. The spin density's absolute value adds up to 1.49 μB per formula unit, and the moments within atomic spheres, without their signs, to 0.12. The state that counts as parallel spins has a net moment of 1.70 μB per formula unit.", "Another opposed order of its spins, which wasn't relaxed, may lie as low, and would have somewhat different moments and bands."], "on_the_method": {"known_error": "On compounds with a large volume per atom in our tests, it missed measured formation enthalpies by 0.06 eV per atom and volumes by 1.7% on average. Its competing phases and elements may have used any of our builds. Put on one zero, their energies agreed within 0.13 meV per atom in nine of ten, but about one magnetic run in fifty ended in another state."}}, "run_times": {"relaxation_and_ground_state": ["The learned potential PET-MAD, first guess at the structure, which DFT may not use (9 atoms): 15 s on 4 vCPUs (Intel Xeon).", "r²SCAN+rVV10 single point (9 atoms, 36 k-points, spin-polarised): 9 s on 4 vCPUs (AMD EPYC).", "r²SCAN+rVV10 single point, 11 runs: from 6 s (9 atoms, 180 k-points, light settings) to 24 s (18 atoms, 96 k-points, spin-polarised, light settings) on 16 vCPUs (AMD EPYC), summing to 2.6 min.", "r²SCAN+rVV10 relaxation, 2 runs (9 atoms, 144 k-points, 5 steps): 11 s and 20 s (spin-polarised) on 16 vCPUs (AMD EPYC).", "r²SCAN+rVV10 single point, 24 runs (spin-polarised): from 16 s (9 atoms, 60 k-points, light settings) to 37 min (18 atoms, 180 k-points) on 4 vCPUs (Intel Xeon), summing to 64 min.", "r²SCAN+rVV10 single point, 2 runs (18 atoms, 180 k-points, spin-polarised): 57 s to 33 min each on 16 vCPUs (Intel Xeon).", "r²SCAN+rVV10 relaxation (18 atoms, 180 k-points, spin-polarised, 4 steps): 2.0 min on 16 vCPUs (Intel Xeon).", "r²SCAN+rVV10 single point with band energies, 3 runs (18 atoms, 180 k-points, spin-polarised): from 32 s (bands at 37 k-points) to 3.5 min (bands at 97 k-points) on 16 vCPUs (Intel Xeon), summing to 5.5 min.", "Together these used 16 vCPU-hours."]}}